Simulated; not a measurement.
{"formula": "YIrB", "space_group": "P-6m2", "property": "plasma frequency and Fermi velocity", "method": {"name": "r²SCAN", "program": "The DFT code and BoltzTraP2 26.3.1", "known_error": "In our tests on 28 metals, its plasma frequencies missed the measured ones by 13% in the median and were mostly too high, most of all in the magnets Fe and FeSn, at 1.7 and 2.6 times the measured."}, "notes": ["BoltzTraP2 interpolated the bands from 296 irreducible k-points. The sums over the Fermi surface are at 300 K, without spin–orbit coupling. The plasma frequency is Drude's, unscreened. All electrons are taken to have one mean free path λ, which isn't calculated. Correlations that make electrons heavier are left out."], "structure": {"cell": {"a": 3.652, "c": 4.311}, "sites": [["Y", "1a", 0, 0, 0], ["Ir", "1d", "1/3", "2/3", 0.5], ["B", "1f", "2/3", "1/3", 0.5]], "relaxed_in": "r²SCAN", "starting_structure": "a calculated one from the Alexandria database"}, "values": {"plasma_frequency_eV": 5.63, "rms_fermi_velocity_1e5_m_per_s": 5.17, "resistivity_times_mean_free_path_1e-16_ohm_m2": 8.94, "lowest_plasma_frequency_eV": 4.13, "highest_plasma_frequency_eV": 6.25, "resistivity_times_mean_free_path_along_best_axis_1e-16_ohm_m2": 7.97, "resistivity_times_mean_free_path_along_worst_axis_1e-16_ohm_m2": 11.8}, "ground_state": {"method": "r²SCAN", "program": "dft", "energy_above_hull_meV_per_atom": 75, "magnetic_order": "none"}, "notes_on_the_results": {"notes": ["The plasma frequency is 6.25 eV in the ab plane and 4.13 along c, with a root mean square of 5.63. On their own k-mesh, these sums have 0.75 states per eV and atom at the Fermi level.", "The resistivity times λ is 7.97 × 10⁻¹⁶ Ω m² in the ab plane and 11.8 along c, with a harmonic mean of 8.94."]}, "run_times": {"this_property": ["r²SCAN single point with band energies, 3 runs (3 atoms, 1,089 k-points): from 7 s (bands at 126 k-points) to 9 s (bands at 296 k-points) on 4 vCPUs (AMD EPYC), summing to 23 s.", "BoltzTraP2, band interpolation and Boltzmann transport, 2 runs (3 atoms, 4 bands): 9 s (126 irreducible k-points) and 10 s (296 irreducible k-points) on 4 vCPUs (AMD EPYC).", "Together these used 2.8 vCPU-minutes."]}}